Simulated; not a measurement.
{"formula": "Sr2MgAu4Ge3", "space_group": "P-4m2", "property": "optical response and colour of a metal", "method": {"name": "r²SCAN", "program": "dft", "known_error": "In our tests on 21 metals, its reflectance near 633 nm missed the measured one by 4 percentage points in the median, but by 19 to 28 in copper, TiN and AuAl₂, and in an earlier test by 38 in VN."}, "notes": ["The spectrum is that of independent particles, without local fields or spin–orbit coupling. The free electrons' damping isn't calculated, but taken as 0.1 eV. The transitions between bands are smeared by 0.1 eV, and their lifetimes, which would smooth peaks and dips, are left out.", "A reflectance is a flat surface's at normal incidence, and the colour is that of its mirror reflection in daylight. They and ε are means over polarisations. The film is free-standing and has that mean ε, and the sunlight is AM1.5G. The sphere is far smaller than the wavelength, and a value for a range is a mean over photon energy. The dip is the lowest clear local minimum from 390 to 750 nm, and its place is only rough.", "r²SCAN puts the filled d bands of Au too high, so any transitions from them begin too low, in a true metal by some tenths of an eV.", "The lowest plasmon is taken as the first energy at which ε₁ rises through zero with an ε₂ under 2, or under 5 if that zero is sharp. The strongest peak of energy loss can lie far higher. Over 8 eV ε₁ often grazes zero, so the plasmon can be many eV wide, and another zero could have counted. Its energy hasn't been tested against measurement."], "structure": {"cell": {"a": 4.456, "c": 10.938}, "sites": [["Sr", "2g", 0, 0.5, 0.2615], ["Mg", "1a", 0, 0, 0], ["Au", "1c", 0.5, 0.5, 0.5], ["Au", "1d", 0, 0, 0.5], ["Au", "2g", 0, 0.5, 0.8637], ["Ge", "1b", 0.5, 0.5, 0], ["Ge", "2g", 0, 0.5, 0.6307]], "relaxed_in": "r²SCAN", "starting_structure": "a calculated one from the Alexandria database"}, "values": {"unscreened_plasma_energy_of_free_electrons_eV": 4.67, "least_unscreened_plasma_energy_over_polarisations_eV": 4.54, "polarisation_of_plasmon_and_onset": "none, as they are those of the mean ε", "lowest_plasmon_eV": 12.58, "interband_onset_eV": null, "reflectance_percent": {"450 nm": 48, "550 nm": 55, "633 nm": 50, "650 nm": 50}, "permittivity_at_633_nm": {"ε1": 1.5, "ε2": 15}, "dip_in_reflectance": {"wavelength_nm": 430, "reflectance_percent": 46}, "interband_ε2": {"0.5 eV": 65, "0.75 eV": 34, "1 eV": 19, "1.25 eV": 16, "1.5 eV": 14, "2 eV": 15, "3 eV": 11, "5 eV": 6.1}, "colour_CIELAB": {"L*": 78, "a*": -5, "b*": 5, "C*": 7}, "sunlight_absorbed_by_an_opaque_piece_percent": 41, "daylight_through_a_10_nm_film_percent": 29, "width_of_hyperbolic_range_eV": 0.0, "absorption_of_a_small_sphere_in_water_um2_per_um3": {"400 to 700 nm": 20, "700 to 1350 nm": 7.7}, "mean_interband_ε2_from_800_to_2500_nm": 26}, "ground_state": {"method": "r²SCAN", "program": "dft", "energy_above_hull_meV_per_atom": 26, "magnetic_order": "none"}, "notes_on_the_results": {"notes": ["The free electrons' plasma energy is 4.67 eV (4.7 across c and 4.5 along c). The mean ε₁ first rises through zero at 1.86 eV, but with an ε₂ of 13 that is too damped to count as a plasmon. The lowest zero that is sharp, or has little loss, is the plasmon at 12.58 eV.", "The mean ε₂ of the transitions between bands is already over 1 at 0.3 eV, the lowest energy that is looked at, so no onset is given. A clear window, in which it stays under 1 just above the plasmon, is looked for only where the plasmon lies under 5 eV.", "At 633 nm, by axis, ε is 5.4 + 16i across c and −6.3 + 12i along c. Depending on the polarisation, it reflects 45% across c and 58% along c, a contrast of 13 points.", "The absorption of a small sphere of it in water has no strong, clear peak between 0.5 and 5 eV, but rises to 64 μm² per μm³ by 5 eV. The sphere's plasmon needs ε₁ near −3.5 and a small ε₂.", "From 1.51 eV to 2.41 eV, ε₁ is negative for one polarisation and positive for another, and that is the widest of several such stretches. But to count as hyperbolic it has to be larger in size than ε₂ in both, and no such range is 0.05 eV wide. Within that stretch it comes nearest at 1.92 eV, where ε is 5.2 + 15i across c and −7.2 + 12i along c."]}, "run_times": {"this_property": ["r²SCAN single point with independent-particle optics (10 atoms, 294 k-points, 147-point k-mesh for the optics, 149 bands, k·p interpolation between the k-points): 98 s on 4 vCPUs (AMD EPYC)."]}}